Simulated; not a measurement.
{"formula": "GaTeSe2", "space_group": "Pm", "property": "spin–orbit splittings at the band edges", "method": {"name": "r²SCAN with spin–orbit coupling", "program": "dft", "known_error": "In our tests on 11 semiconductors with no atom heavier than tellurium, r²SCAN's split-off energies were typically 5% under the measured ones (in Carrier and Wei, arXiv:cond-mat/0403409), while its gaps are usually too narrow, and its spin splittings have had only one test against measurement (Sakano et al., arXiv:1205.3005)."}, "notes": ["The bands, and so the gap, were made self-consistent with spin–orbit coupling, with no atom moved.", "Coordinates of k are in the reciprocal axes of the conventional cell.", "The remaining notes are on the crystal's structure and ground state.", "Without spin–orbit coupling, a narrow gap in r²SCAN+rVV10 of a compound of Sb, Te, Hg or Tl can be too wide as well as too narrow."], "structure": {"cell": {"a": 6.653, "b": 3.958, "c": 9.073, "beta": 103.33}, "sites": [["Ga", "1a", 0, 0, 0], ["Ga", "1a", 0.5023, 0, 0.7205], ["Te", "1b", 0.0999, 0.5, 0.3556], ["Te", "1b", 0.2773, 0.5, 0.0795], ["Se", "1a", 0.4026, 0, 0.4429], ["Se", "1a", 0.8583, 0, 0.7404], ["Se", "1a", 0.8192, 0, 0.2008], ["Se", "1b", 0.3194, 0.5, 0.7813]], "relaxed_in": "r²SCAN+rVV10", "starting_structure": "a calculated one from the Alexandria database"}, "values": {"r²SCAN_gap_without_the_coupling_eV": 0.84, "r²SCAN_gap_with_the_coupling_eV": 0.8, "valence_top_at": "near k = (0.02, 0, −0.47)", "conduction_bottom_at": "near k = (0.02, 0, −0.47)", "valence_spin_splitting_meV": 2, "valence_spin_splitting_coefficient_α_eV_Å": 0.16, "conduction_spin_splitting_meV": 29, "conduction_spin_splitting_coefficient_α_eV_Å": 0.45}, "ground_state": {"method": "r²SCAN+rVV10", "program": "dft", "energy_above_hull_meV_per_atom": 97, "magnetic_order": "none"}, "notes_on_the_results": {"notes": ["Without the coupling, neither edge is a threefold level that lies clear of the other bands, so no split-off energy is given.", "Spins at the valence edge: the band's two branches lie 1.9 meV apart. The edge lies 0.033 Å⁻¹ from the zone-boundary point k = (0, 0, 0.5), where time reversal makes them meet, and under 1 meV higher than the band there. Near that point they part by 2αk, with a linear coefficient α of 0.16 eV Å along [0 1 0] and next to nothing across it. The edge was found in a direction in which α is under 0.05 eV Å. The spins keep mostly to one axis, roughly along [3 0 −1]. Their component along it makes up 94% of their squared length, with each direction of k weighted by its splitting squared. Rashba's pattern makes up 71% of the spins' squared length, with the same weights.", "Spins at the conduction edge: the band's two branches lie 29 meV apart. The edge lies 0.033 Å⁻¹ from the zone-boundary point k = (0, 0, 0.5), where time reversal makes them meet, and 6.3 meV lower than the band there. Near that point they part by 2αk, with a linear coefficient α of 0.45 eV Å roughly along [2 0 3], 0.31 along [0 1 0], and next to nothing at right angles to both. The spins mix Rashba's pattern with Dresselhaus's. Their component along any one axis makes up at most 69% of their squared length, with each direction of k weighted by its splitting squared. Rashba's pattern makes up 48% of the spins' squared length, with the same weights."]}, "run_times": {"this_property": ["r²SCAN single point, 2 runs (8 atoms): 13 s (48 k-points) and 26 s (160 k-points) on 4 vCPUs (AMD EPYC).", "r²SCAN single point with band energies (8 atoms, 96 k-points, bands at 181 k-points): 13 s on 16 vCPUs (AMD EPYC).", "r²SCAN single point with band energies (8 atoms, 96 k-points, bands at 18 k-points): 25 s on 4 vCPUs (AMD EPYC).", "r²SCAN+SOC single point with band energies (8 atoms, 60 k-points, with a search for the band edges over many further k-points): 40 s on 16 vCPUs (AMD EPYC).", "Together these used 18 vCPU-minutes."]}}